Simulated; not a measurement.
{"material": "amorphous Mg₀.₅Nd₀.₅O₀.₉₁N₀.₂₃ on GaSb", "family": "amorphous insulators on silicon, germanium and other cubic channels", "design": {"channel": "GaSb", "host": "Mg", "guest": "Nd", "share": 0.5, "nitrogen": 0.2}, "what": "one periodic stack of amorphous Mg₀.₅Nd₀.₅O₀.₉₁N₀.₂₃ and GaSb(001), with two interfaces", "formula": "Ga48Mg39Nd39N21O78Sb40", "method": "A stack is periodic, with two abrupt interfaces on GaSb(001), and has no native oxide, interlayer, hydrogen or fixed charge. Both of the channel's faces end in Ga. The insulator has just enough extra anions to take the electrons of the faces' cut bonds. The insulator was melted and quenched between the faces by the learned potential PET-MAD, with every mass set to 25 u, under restraints that keep the channel whole, its back bonds free of anions, the anions apart and the film unpolarised. Then r²SCAN relaxed it for up to about eight steps at one k-point, with the channel's inner planes held, and lined up the two sides by the potentials at their atoms. The insulator's edges are medians over 6 cells of the glass alone, which PET-MAD quenched and r²SCAN relaxed. They are from PBE0 with 1/ε∞ of exact exchange, in one snapshot of PET-MAD's zero-point and 300 K vibrations. The channel's edges are HSE06's at r²SCAN's lattice, with the valence edge raised as spin–orbit coupling raises r²SCAN's. The code is our DFT code, but for the channel's lattice and spin–orbit shift and the glass's ε∞, which are VASP's.", "check_against_measurements": {"summary": "This method failed its check, against internal photoemission from one group on 12 channels and photoemission from seven groups on silicon. Between channels, a change in the insulator's conduction edge over the channel's valence edge was 0.68 eV off (root mean square), where 0.5 was allowed and predicting no change gives 0.70. A change of insulator was 0.69 eV off for electrons, against 0.64, and 0.87 for holes, against 0.92. Without silica, both were about twice as far off as predicting no change. Against internal photoemission, the conduction edges of insulators other than silica lay 0.5 eV too low on silicon, on average, and 0.5 eV too high on germanium. Barriers for holes were 0.7 eV too high on average, and Al₂O₃'s and HfO₂'s on silicon 0.9 to 2.3 eV too high. Nine of the alloy channels weren't compared, SiGe among them. The channel's gap, which the barrier for electrons subtracts, is unchecked, as are the density, the permittivity and the bonds.", "properties": {}}, "known_limit": "Where our DFT code holds a lanthanide's 4f shell in the core, it uses pslibrary's PAW files with an added f projector. That projector was set by agreement with VASP, so a repeat in VASP isn't wholly independent.", "caveats": ["The potential feels no long-range field, and it sets where the ions near the interface end up, and so the interface's dipole. Melting eight pairs again in r²SCAN moved their mean barriers by up to 0.7 eV, and the standard errors leave that out.", "A stack has a gap if r²SCAN gives it over 0.3 eV at its one k-point. The others are averaged in, and the mean is unsound if they are the majority.", "The learned potential treated Nd as La. DFT has Nd with its 4f shell in the core, so the edges leave out any 4f levels.", "By our own rule, a cell is partly crystallised if its cations' strongest Bragg peak is over half a perfect crystal's. Glassy ones have 0.15 to 0.4 of it, and some lie between.", "The hybrid's gaps of these glasses can miss those of real films by about 2 eV either way. Silica's is 9.9 eV against a measured 8.9 (Afanas'ev and Stesmans, 2000)."], "this_stack": {"electron_barrier_ev": 1.573, "hole_barrier_ev": 1.376, "r2scan_gap_at_one_k_point_ev": 0.698}, "mean_of_all_stacks": {"electron_barrier_ev": 1.509, "hole_barrier_ev": 1.439, "percent_with_a_gap": 60.0}, "partly_crystallised": false, "strongest_bragg_peak_of_the_cations": 0.144, "mean_atom_of_the_channel_faces": {"bonds_to_insulator_anions": 1.875, "bonds_to_insulator_cations": 0.25, "bonds_along_the_face": 0.125, "share_with_under_four_bonds": 0.188}, "largest_force_left_ev_angstrom": 0.085, "quench_ps": 13.8, "structure_from_learned_potential": {"lattice_angstrom": [[12.272, 0.0, 0.0], [0.0, 12.272, 0.0], [0.0, 0.0, 35.348]], "sites_fractional": [["Ga", 0.9721, 0.9436, 0.4273], ["Ga", 0.2918, 0.2685, 0.4308], ["Ga", 0.9697, 0.4651, 0.4296], ["Ga", 0.2753, 0.7736, 0.441], ["Ga", 0.4805, 0.9811, 0.443], ["Ga", 0.7735, 0.2762, 0.4363], ["Ga", 0.4589, 0.4912, 0.4436], ["Ga", 0.8, 0.7632, 0.4393], ["Sb", 0.1291, 0.3671, 0.3888], ["Sb", 0.3884, 0.1157, 0.3904], ["Sb", 0.1382, 0.872, 0.3906], ["Sb", 0.3704, 0.6277, 0.3943], ["Sb", 0.6207, 0.3797, 0.3935], ["Sb", 0.8742, 0.116, 0.3944], ["Sb", 0.6312, 0.8686, 0.3998], ["Sb", 0.8728, 0.6198, 0.3882], ["Ga", 0.9994, 0.2444, 0.3478], ["Ga", 0.2524, 0.0041, 0.3465], ["Ga", 0.0027, 0.7503, 0.3471], ["Ga", 0.2483, 0.5025, 0.348], ["Ga", 0.505, 0.2526, 0.3477], ["Ga", 0.7461, 0.9962, 0.349], ["Ga", 0.5008, 0.7481, 0.3502], ["Ga", 0.7427, 0.4955, 0.3466], ["Sb", 0.125, 0.125, 0.3038], ["Sb", 0.375, 0.375, 0.3038], ["Sb", 0.125, 0.625, 0.3038], ["Sb", 0.375, 0.875, 0.3038], ["Sb", 0.625, 0.125, 0.3038], ["Sb", 0.875, 0.375, 0.3038], ["Sb", 0.625, 0.625, 0.3038], ["Sb", 0.875, 0.875, 0.3038], ["Ga", 0.0, 0.0, 0.2604], ["Ga", 0.25, 0.25, 0.2604], ["Ga", 0.0, 0.5, 0.2604], ["Ga", 0.25, 0.75, 0.2604], ["Ga", 0.5, 0.0, 0.2604], ["Ga", 0.75, 0.25, 0.2604], ["Ga", 0.5, 0.5, 0.2604], ["Ga", 0.75, 0.75, 0.2604], ["Sb", 0.125, 0.375, 0.217], ["Sb", 0.375, 0.125, 0.217], ["Sb", 0.125, 0.875, 0.217], ["Sb", 0.375, 0.625, 0.217], ["Sb", 0.625, 0.375, 0.217], ["Sb", 0.875, 0.125, 0.217], ["Sb", 0.625, 0.875, 0.217], ["Sb", 0.875, 0.625, 0.217], ["Ga", 0.0, 0.25, 0.1736], ["Ga", 0.25, 0.0, 0.1736], ["Ga", 0.0, 0.75, 0.1736], ["Ga", 0.25, 0.5, 0.1736], ["Ga", 0.5, 0.25, 0.1736], ["Ga", 0.75, 0.0, 0.1736], ["Ga", 0.5, 0.75, 0.1736], ["Ga", 0.75, 0.5, 0.1736], ["Sb", 0.125, 0.125, 0.1302], ["Sb", 0.375, 0.375, 0.1302], ["Sb", 0.125, 0.625, 0.1302], ["Sb", 0.375, 0.875, 0.1302], ["Sb", 0.625, 0.125, 0.1302], ["Sb", 0.875, 0.375, 0.1302], ["Sb", 0.625, 0.625, 0.1302], ["Sb", 0.875, 0.875, 0.1302], ["Ga", 0.0013, 0.0081, 0.0892], ["Ga", 0.2525, 0.2459, 0.0858], ["Ga", 0.0033, 0.4991, 0.0848], ["Ga", 0.2407, 0.7538, 0.0868], ["Ga", 0.5011, 0.0034, 0.0855], ["Ga", 0.7453, 0.2492, 0.0868], ["Ga", 0.5044, 0.4973, 0.0889], ["Ga", 0.7521, 0.7479, 0.0842], ["Sb", 0.1227, 0.3634, 0.0398], ["Sb", 0.3603, 0.1084, 0.0417], ["Sb", 0.1199, 0.8914, 0.0428], ["Sb", 0.3744, 0.6198, 0.0486], ["Sb", 0.6202, 0.3734, 0.0425], ["Sb", 0.8693, 0.1176, 0.0423], ["Sb", 0.6372, 0.8868, 0.0399], ["Sb", 0.895, 0.6372, 0.0392], ["Ga", 0.9459, 0.2544, 0.9908], ["Ga", 0.2498, 0.9236, 0.9797], ["Ga", 0.0206, 0.7722, 0.9605], ["Ga", 0.281, 0.4779, 0.0037], ["Ga", 0.4661, 0.2598, 0.0051], ["Ga", 0.923, 0.9269, 0.0087], ["Ga", 0.4643, 0.7863, 0.0158], ["Ga", 0.7987, 0.4615, 0.0156], ["Mg", 0.0873, 0.7411, 0.8819], ["N", 0.5169, 0.0581, 0.4876], ["O", 0.5584, 0.4144, 0.7756], ["Nd", 0.8435, 0.9264, 0.8207], ["O", 0.9349, 0.0272, 0.8748], ["N", 0.8974, 0.8676, 0.9617], ["O", 0.2109, 0.2051, 0.4714], ["O", 0.9405, 0.7538, 0.6538], ["O", 0.3261, 0.4758, 0.8258], ["O", 0.4375, 0.9444, 0.8978], ["O", 0.9585, 0.2697, 0.8428], ["O", 0.3325, 0.0984, 0.5506], ["Mg", 0.7255, 0.8715, 0.9591], ["Nd", 0.5747, 0.7444, 0.5093], ["O", 0.8221, 0.2383, 0.9037], ["O", 0.5395, 0.6497, 0.6575], ["O", 0.0466, 0.5428, 0.466], ["O", 0.505, 0.2151, 0.956], ["Nd", 0.5123, 0.407, 0.8398], ["O", 0.1219, 0.8522, 0.61], ["Mg", 0.7897, 0.374, 0.6209], ["Mg", 0.3235, 0.7824, 0.7428], ["O", 0.0648, 0.8998, 0.7052], ["O", 0.8611, 0.0827, 0.5255], ["N", 0.6327, 0.4351, 0.6199], ["Nd", 0.4484, 0.7477, 0.6062], ["Mg", 0.7874, 0.0754, 0.8986], ["O", 0.9384, 0.5243, 0.8051], ["O", 0.9829, 0.136, 0.7009], ["Nd", 0.6556, 0.106, 0.6497], ["Mg", 0.5923, 0.9337, 0.8746], ["Mg", 0.9948, 0.258, 0.8983], ["O", 0.6661, 0.0623, 0.588], ["O", 0.3725, 0.421, 0.6171], ["Mg", 0.9567, 0.8665, 0.6138], ["Mg", 0.6437, 0.8526, 0.732], ["Nd", 0.3956, 0.5146, 0.5396], ["O", 0.991, 0.6944, 0.5302], ["Nd", 0.0335, 0.504, 0.9601], ["Mg", 0.3368, 0.827, 0.8828], ["O", 0.374, 0.7898, 0.8286], ["Mg", 0.601, 0.1348, 0.8155], ["Nd", 0.1671, 0.7625, 0.5495], ["O", 0.2052, 0.8619, 0.7724], ["Nd", 0.0716, 0.1284, 0.8218], ["Mg", 0.1197, 0.0506, 0.7022], ["Mg", 0.3145, 0.518, 0.7076], ["O", 0.2284, 0.5522, 0.9614], ["O", 0.2031, 0.5659, 0.6688], ["O", 0.736, 0.0954, 0.8429], ["O", 0.3715, 0.3695, 0.9833], ["O", 0.6743, 0.7268, 0.9419], ["O", 0.9784, 0.4616, 0.7068], ["Nd", 0.2145, 0.2393, 0.9427], ["Nd", 0.7231, 0.0363, 0.4794], ["Nd", 0.27, 0.0396, 0.4934], ["N", 0.536, 0.5537, 0.4839], ["Mg", 0.7834, 0.9833, 0.5648], ["O", 0.5204, 0.0042, 0.8296], ["O", 0.7077, 0.8936, 0.5248], ["Nd", 0.3041, 0.2572, 0.7777], ["O", 0.3342, 0.3283, 0.8996], ["N", 0.1583, 0.8256, 0.951], ["O", 0.7719, 0.4686, 0.5359], ["O", 0.024, 0.3702, 0.5323], ["N", 0.4778, 0.4171, 0.6951], ["Nd", 0.078, 0.2992, 0.719], ["O", 0.8797, 0.5097, 0.6262], ["O", 0.8638, 0.3172, 0.7601], ["O", 0.5286, 0.6003, 0.8386], ["O", 0.5843, 0.9816, 0.6975], ["Mg", 0.0316, 0.4747, 0.6524], ["Nd", 0.0806, 0.9924, 0.9136], ["O", 0.0647, 0.1213, 0.5838], ["N", 0.6422, 0.1897, 0.7614], ["O", 0.2582, 0.0521, 0.9501], ["Mg", 0.5333, 0.0735, 0.7416], ["O", 0.3526, 0.6764, 0.9056], ["N", 0.1512, 0.642, 0.8376], ["O", 0.1933, 0.7372, 0.4826], ["Nd", 0.9395, 0.167, 0.6369], ["N", 0.9674, 0.0153, 0.7845], ["Nd", 0.7271, 0.512, 0.4735], ["N", 0.369, 0.3745, 0.4601], ["Mg", 0.4523, 0.3534, 0.9342], ["O", 0.413, 0.952, 0.7523], ["O", 0.9673, 0.7478, 0.7676], ["Nd", 0.8616, 0.6027, 0.7442], ["O", 0.7777, 0.5429, 0.8857], ["Mg", 0.2812, 0.7078, 0.9544], ["O", 0.1913, 0.1282, 0.7446], ["Nd", 0.7342, 0.6189, 0.653], ["Nd", 0.3504, 0.2811, 0.6715], ["Mg", 0.8382, 0.3763, 0.7059], ["O", 0.7595, 0.9446, 0.7534], ["N", 0.7238, 0.4972, 0.7055], ["N", 0.7002, 0.2274, 0.4807], ["N", 0.8742, 0.3758, 0.457], ["O", 0.5565, 0.6278, 0.5624], ["O", 0.0976, 0.4944, 0.6004], ["Mg", 0.8066, 0.2364, 0.8483], ["O", 0.8605, 0.9843, 0.6395], ["Nd", 0.8262, 0.1224, 0.7456], ["O", 0.4206, 0.1863, 0.7265], ["Nd", 0.2392, 0.5079, 0.8849], ["N", 0.9182, 0.8437, 0.4618], ["Nd", 0.826, 0.7184, 0.9014], ["Mg", 0.7916, 0.5112, 0.8314], ["N", 0.337, 0.6175, 0.755], ["N", 0.3025, 0.6526, 0.5815], ["Nd", 0.5028, 0.0134, 0.5591], ["Mg", 0.0518, 0.8827, 0.7612], ["Mg", 0.271, 0.0059, 0.7694], ["Nd", 0.564, 0.5718, 0.7368], ["Mg", 0.2155, 0.7965, 0.8217], ["Mg", 0.0379, 0.6969, 0.4756], ["O", 0.9435, 0.777, 0.8537], ["O", 0.6637, 0.7916, 0.859], ["N", 0.0035, 0.6574, 0.9262], ["Mg", 0.5083, 0.3263, 0.6008], ["O", 0.9139, 0.8928, 0.5629], ["Mg", 0.3943, 0.6369, 0.8113], ["Nd", 0.1309, 0.3122, 0.5826], ["Nd", 0.9454, 0.531, 0.5633], ["O", 0.1464, 0.1551, 0.8868], ["O", 0.7262, 0.5966, 0.79], ["O", 0.1486, 0.9552, 0.5327], ["N", 0.6644, 0.9886, 0.9251], ["N", 0.8675, 0.3842, 0.9768], ["Mg", 0.0022, 0.0182, 0.5445], ["O", 0.5612, 0.7709, 0.7709], ["O", 0.0859, 0.3128, 0.651], ["Mg", 0.6328, 0.7024, 0.8144], ["Mg", 0.7061, 0.3409, 0.7782], ["O", 0.2482, 0.4016, 0.5405], ["Mg", 0.2481, 0.5333, 0.616], ["Nd", 0.5472, 0.6541, 0.9023], ["O", 0.0237, 0.194, 0.9516], ["Nd", 0.1851, 0.5288, 0.7838], ["O", 0.2541, 0.3749, 0.7253], ["O", 0.0945, 0.39, 0.9135], ["O", 0.7207, 0.3641, 0.8341], ["Nd", 0.7369, 0.392, 0.9208], ["Nd", 0.501, 0.0143, 0.9553], ["O", 0.4058, 0.9431, 0.6163], ["Nd", 0.1406, 0.7527, 0.6668], ["O", 0.5542, 0.4521, 0.9105], ["Nd", 0.1565, 0.3942, 0.486], ["Nd", 0.8744, 0.881, 0.6963], ["Nd", 0.3908, 0.9768, 0.6804], ["O", 0.4623, 0.2272, 0.8274], ["Nd", 0.3705, 0.1048, 0.8652], ["Mg", 0.9676, 0.3693, 0.8009], ["O", 0.233, 0.0809, 0.662], ["Mg", 0.6355, 0.4842, 0.5649], ["O", 0.5242, 0.3643, 0.5475], ["O", 0.743, 0.7429, 0.7069], ["Nd", 0.5146, 0.2604, 0.4915], ["O", 0.762, 0.6954, 0.4863], ["Nd", 0.8542, 0.2769, 0.5252], ["Mg", 0.4741, 0.882, 0.7988], ["Mg", 0.9935, 0.6721, 0.8166], ["O", 0.4949, 0.2019, 0.6364], ["O", 0.2673, 0.0966, 0.8147], ["O", 0.3662, 0.8859, 0.4583], ["O", 0.3074, 0.8166, 0.6886], ["N", 0.7717, 0.2596, 0.6682], ["Mg", 0.4922, 0.5038, 0.6444], ["O", 0.12, 0.3308, 0.7878], ["O", 0.1819, 0.8742, 0.8699], ["Mg", 0.638, 0.3763, 0.6741], ["N", 0.3821, 0.8402, 0.9775], ["Mg", 0.8621, 0.8041, 0.5188], ["Mg", 0.5276, 0.3018, 0.7381], ["O", 0.8906, 0.2945, 0.5896], ["O", 0.4618, 0.8388, 0.5469], ["Nd", 0.2219, 0.018, 0.5985]]}, "structure_after_r2scan": {"lattice_angstrom": [[12.272, 0.0, 0.0], [0.0, 12.272, 0.0], [0.0, 0.0, 35.348]], "sites_fractional": [["Ga", 0.9691, 0.9412, 0.428], ["Ga", 0.2879, 0.2654, 0.4302], ["Ga", 0.969, 0.4638, 0.4307], ["Ga", 0.2677, 0.7797, 0.4407], ["Ga", 0.4758, 0.9829, 0.4433], ["Ga", 0.7657, 0.2778, 0.4357], ["Ga", 0.4561, 0.4882, 0.4438], ["Ga", 0.7962, 0.7596, 0.4393], ["Sb", 0.1272, 0.3659, 0.3891], ["Sb", 0.3877, 0.1168, 0.3898], ["Sb", 0.1344, 0.8732, 0.3892], ["Sb", 0.3669, 0.6287, 0.3958], ["Sb", 0.6186, 0.3815, 0.392], ["Sb", 0.8701, 0.1156, 0.3955], ["Sb", 0.6288, 0.868, 0.4005], ["Sb", 0.8743, 0.6183, 0.3883], ["Ga", 0.9982, 0.2426, 0.3483], ["Ga", 0.2524, 0.0047, 0.3463], ["Ga", 0.0011, 0.7485, 0.347], ["Ga", 0.2475, 0.5028, 0.3486], ["Ga", 0.5042, 0.252, 0.3473], ["Ga", 0.7442, 0.9953, 0.3498], ["Ga", 0.4985, 0.7459, 0.3509], ["Ga", 0.7435, 0.4963, 0.3464], ["Sb", 0.125, 0.125, 0.3038], ["Sb", 0.375, 0.375, 0.3038], ["Sb", 0.125, 0.625, 0.3038], ["Sb", 0.375, 0.875, 0.3038], ["Sb", 0.625, 0.125, 0.3038], ["Sb", 0.875, 0.375, 0.3038], ["Sb", 0.625, 0.625, 0.3038], ["Sb", 0.875, 0.875, 0.3038], ["Ga", 0.0, 0.0, 0.2604], ["Ga", 0.25, 0.25, 0.2604], ["Ga", 0.0, 0.5, 0.2604], ["Ga", 0.25, 0.75, 0.2604], ["Ga", 0.5, 0.0, 0.2604], ["Ga", 0.75, 0.25, 0.2604], ["Ga", 0.5, 0.5, 0.2604], ["Ga", 0.75, 0.75, 0.2604], ["Sb", 0.125, 0.375, 0.217], ["Sb", 0.375, 0.125, 0.217], ["Sb", 0.125, 0.875, 0.217], ["Sb", 0.375, 0.625, 0.217], ["Sb", 0.625, 0.375, 0.217], ["Sb", 0.875, 0.125, 0.217], ["Sb", 0.625, 0.875, 0.217], ["Sb", 0.875, 0.625, 0.217], ["Ga", 0.0, 0.25, 0.1736], ["Ga", 0.25, 0.0, 0.1736], ["Ga", 0.0, 0.75, 0.1736], ["Ga", 0.25, 0.5, 0.1736], ["Ga", 0.5, 0.25, 0.1736], ["Ga", 0.75, 0.0, 0.1736], ["Ga", 0.5, 0.75, 0.1736], ["Ga", 0.75, 0.5, 0.1736], ["Sb", 0.125, 0.125, 0.1302], ["Sb", 0.375, 0.375, 0.1302], ["Sb", 0.125, 0.625, 0.1302], ["Sb", 0.375, 0.875, 0.1302], ["Sb", 0.625, 0.125, 0.1302], ["Sb", 0.875, 0.375, 0.1302], ["Sb", 0.625, 0.625, 0.1302], ["Sb", 0.875, 0.875, 0.1302], ["Ga", 0.9964, 0.0136, 0.0886], ["Ga", 0.2504, 0.2473, 0.0854], ["Ga", 0.0013, 0.4999, 0.0844], ["Ga", 0.2398, 0.7534, 0.0858], ["Ga", 0.5013, 0.0037, 0.0855], ["Ga", 0.7442, 0.2488, 0.0851], ["Ga", 0.506, 0.4959, 0.0873], ["Ga", 0.751, 0.748, 0.0841], ["Sb", 0.1188, 0.3646, 0.0382], ["Sb", 0.3563, 0.1056, 0.0424], ["Sb", 0.1236, 0.9004, 0.0436], ["Sb", 0.375, 0.6202, 0.0464], ["Sb", 0.6188, 0.3709, 0.0385], ["Sb", 0.8699, 0.1188, 0.0386], ["Sb", 0.6385, 0.8886, 0.0398], ["Sb", 0.8938, 0.6381, 0.0386], ["Ga", 0.9549, 0.2607, 0.9878], ["Ga", 0.2474, 0.9276, 0.9795], ["Ga", 0.0181, 0.7767, 0.9549], ["Ga", 0.2753, 0.4799, 0.0014], ["Ga", 0.4546, 0.2558, 0.0022], ["Ga", 0.9249, 0.9241, 0.0059], ["Ga", 0.4643, 0.7914, 0.0143], ["Ga", 0.8018, 0.4618, 0.0121], ["Mg", 0.0766, 0.7427, 0.876], ["N", 0.5111, 0.0593, 0.4881], ["O", 0.5546, 0.4145, 0.7755], ["Nd", 0.8483, 0.9386, 0.8194], ["O", 0.9443, 0.0382, 0.8724], ["N", 0.8966, 0.8741, 0.9577], ["O", 0.2055, 0.2021, 0.4705], ["O", 0.9413, 0.7528, 0.6516], ["O", 0.3245, 0.4794, 0.8256], ["O", 0.4297, 0.9502, 0.8944], ["O", 0.9586, 0.2766, 0.8424], ["O", 0.3331, 0.0979, 0.5512], ["Mg", 0.7226, 0.8749, 0.9559], ["Nd", 0.5794, 0.7356, 0.5113], ["O", 0.8153, 0.243, 0.9016], ["O", 0.5349, 0.6515, 0.6522], ["O", 0.0529, 0.5374, 0.466], ["O", 0.4825, 0.2096, 0.9522], ["Nd", 0.504, 0.4079, 0.8387], ["O", 0.1207, 0.8539, 0.6081], ["Mg", 0.7848, 0.3727, 0.619], ["Mg", 0.3197, 0.7815, 0.7392], ["O", 0.0627, 0.904, 0.7022], ["O", 0.8576, 0.0863, 0.5232], ["N", 0.6265, 0.4317, 0.6194], ["Nd", 0.4409, 0.7441, 0.6026], ["Mg", 0.787, 0.0783, 0.8973], ["O", 0.931, 0.5268, 0.8008], ["O", 0.9809, 0.1417, 0.6997], ["Nd", 0.6532, 0.1049, 0.6479], ["Mg", 0.5888, 0.934, 0.8717], ["Mg", 0.9812, 0.2723, 0.8986], ["O", 0.66, 0.0581, 0.5862], ["O", 0.3656, 0.4183, 0.6175], ["Mg", 0.9541, 0.8696, 0.6131], ["Mg", 0.6438, 0.852, 0.7291], ["Nd", 0.391, 0.5098, 0.5395], ["O", 0.988, 0.6908, 0.5304], ["Nd", 0.0343, 0.5117, 0.9566], ["Mg", 0.3345, 0.8269, 0.8804], ["O", 0.3708, 0.7925, 0.8263], ["Mg", 0.5997, 0.1351, 0.8126], ["Nd", 0.1593, 0.7634, 0.5484], ["O", 0.2018, 0.8622, 0.7693], ["Nd", 0.069, 0.1329, 0.8234], ["Mg", 0.118, 0.0547, 0.6975], ["Mg", 0.3083, 0.5195, 0.7057], ["O", 0.2248, 0.5577, 0.9591], ["O", 0.1971, 0.5737, 0.6668], ["O", 0.7381, 0.0952, 0.8401], ["O", 0.361, 0.3674, 0.9808], ["O", 0.6743, 0.7298, 0.9385], ["O", 0.969, 0.4618, 0.7052], ["Nd", 0.2159, 0.2445, 0.9371], ["Nd", 0.7134, 0.0426, 0.4794], ["Nd", 0.269, 0.0418, 0.4948], ["N", 0.5307, 0.5523, 0.4843], ["Mg", 0.779, 0.9843, 0.5619], ["O", 0.5186, 0.0039, 0.8259], ["O", 0.7083, 0.8921, 0.5215], ["Nd", 0.297, 0.2536, 0.7729], ["O", 0.3319, 0.348, 0.8966], ["N", 0.158, 0.829, 0.9504], ["O", 0.7673, 0.4629, 0.5355], ["O", 0.0171, 0.3681, 0.5299], ["N", 0.4742, 0.4185, 0.6949], ["Nd", 0.0728, 0.3028, 0.717], ["O", 0.8688, 0.5131, 0.6228], ["O", 0.8615, 0.3142, 0.759], ["O", 0.5264, 0.5999, 0.8357], ["O", 0.5806, 0.9848, 0.694], ["Mg", 0.021, 0.4784, 0.6507], ["Nd", 0.0922, 0.9962, 0.9118], ["O", 0.0615, 0.1212, 0.5852], ["N", 0.642, 0.1897, 0.7586], ["O", 0.2494, 0.0572, 0.9517], ["Mg", 0.5309, 0.0748, 0.7387], ["O", 0.3575, 0.677, 0.9042], ["N", 0.1453, 0.6454, 0.8335], ["O", 0.1876, 0.7416, 0.4822], ["Nd", 0.9341, 0.1689, 0.6369], ["N", 0.9702, 0.0231, 0.7831], ["Nd", 0.7208, 0.5066, 0.4751], ["N", 0.3686, 0.3689, 0.4594], ["Mg", 0.4487, 0.358, 0.9324], ["O", 0.4082, 0.9541, 0.7483], ["O", 0.9619, 0.7503, 0.7606], ["Nd", 0.8542, 0.6012, 0.7409], ["O", 0.7694, 0.5523, 0.8816], ["Mg", 0.2832, 0.7132, 0.9531], ["O", 0.1926, 0.1328, 0.7382], ["Nd", 0.7245, 0.614, 0.6523], ["Nd", 0.3473, 0.2808, 0.6712], ["Mg", 0.8319, 0.3728, 0.7049], ["O", 0.763, 0.9451, 0.7489], ["N", 0.7182, 0.4946, 0.7039], ["N", 0.6912, 0.2351, 0.4808], ["N", 0.8671, 0.3773, 0.4562], ["O", 0.5561, 0.6254, 0.5627], ["O", 0.0885, 0.4941, 0.5991], ["Mg", 0.8053, 0.2389, 0.8461], ["O", 0.8591, 0.9871, 0.6409], ["Nd", 0.8277, 0.1228, 0.7433], ["O", 0.4181, 0.1884, 0.7249], ["Nd", 0.2383, 0.514, 0.8843], ["N", 0.9186, 0.8351, 0.4605], ["Nd", 0.8207, 0.7224, 0.8973], ["Mg", 0.7841, 0.5142, 0.8276], ["N", 0.3328, 0.6175, 0.7533], ["N", 0.2965, 0.6497, 0.5773], ["Nd", 0.4975, 0.0073, 0.5588], ["Mg", 0.0493, 0.8861, 0.758], ["Mg", 0.2642, 0.007, 0.7646], ["Nd", 0.5614, 0.5672, 0.7372], ["Mg", 0.2129, 0.7982, 0.8186], ["Mg", 0.0355, 0.6917, 0.4753], ["O", 0.9339, 0.7814, 0.8478], ["O", 0.658, 0.7889, 0.8575], ["N", 0.9985, 0.6613, 0.9212], ["Mg", 0.5024, 0.3226, 0.6011], ["O", 0.9111, 0.896, 0.5619], ["Mg", 0.3908, 0.6389, 0.8096], ["Nd", 0.1151, 0.3129, 0.5822], ["Nd", 0.9404, 0.5268, 0.5616], ["O", 0.1758, 0.1452, 0.8832], ["O", 0.7183, 0.5967, 0.7856], ["O", 0.1469, 0.9564, 0.5323], ["N", 0.6605, 0.9913, 0.9218], ["N", 0.8728, 0.3904, 0.972], ["Mg", 0.0003, 0.022, 0.5446], ["O", 0.5572, 0.7715, 0.7676], ["O", 0.0763, 0.3133, 0.6494], ["Mg", 0.629, 0.7044, 0.8115], ["Mg", 0.7026, 0.3385, 0.7774], ["O", 0.2435, 0.398, 0.5412], ["Mg", 0.2395, 0.5332, 0.6142], ["Nd", 0.5503, 0.6501, 0.8986], ["O", 0.0273, 0.1972, 0.9471], ["Nd", 0.188, 0.5252, 0.7842], ["O", 0.2477, 0.3741, 0.7214], ["O", 0.094, 0.3952, 0.9117], ["O", 0.7155, 0.3658, 0.8333], ["Nd", 0.7376, 0.4014, 0.9168], ["Nd", 0.4925, 0.0146, 0.9507], ["O", 0.4007, 0.9363, 0.6135], ["Nd", 0.1373, 0.7569, 0.6644], ["O", 0.5561, 0.4512, 0.9079], ["Nd", 0.1554, 0.387, 0.4871], ["Nd", 0.8758, 0.8738, 0.6952], ["Nd", 0.3891, 0.977, 0.6771], ["O", 0.4576, 0.2296, 0.8238], ["Nd", 0.3659, 0.1038, 0.8589], ["Mg", 0.966, 0.3717, 0.7987], ["O", 0.2374, 0.083, 0.6586], ["Mg", 0.6307, 0.4801, 0.565], ["O", 0.5164, 0.3622, 0.5478], ["O", 0.7421, 0.7386, 0.7046], ["Nd", 0.5071, 0.2593, 0.4932], ["O", 0.7603, 0.6882, 0.4855], ["Nd", 0.85, 0.2783, 0.5234], ["Mg", 0.4687, 0.8833, 0.7948], ["Mg", 0.9881, 0.6757, 0.8103], ["O", 0.493, 0.1985, 0.637], ["O", 0.2582, 0.0971, 0.8095], ["O", 0.3537, 0.8974, 0.4566], ["O", 0.3031, 0.8195, 0.6857], ["N", 0.7688, 0.2565, 0.6661], ["Mg", 0.4869, 0.503, 0.6438], ["O", 0.1171, 0.3309, 0.7848], ["O", 0.1774, 0.8735, 0.8683], ["Mg", 0.6327, 0.3733, 0.6731], ["N", 0.3825, 0.8494, 0.9763], ["Mg", 0.8617, 0.8049, 0.5177], ["Mg", 0.5237, 0.3033, 0.7375], ["O", 0.8894, 0.2953, 0.5877], ["O", 0.4645, 0.8356, 0.5449], ["Nd", 0.2206, 0.0173, 0.5969]]}, "definitions": "The barrier for holes is the channel's valence edge less the insulator's, and that for electrons is the insulator's conduction edge less the channel's. By our own rule, the glass's valence edge passes over one filled level for every 20 anions, which in oxides usually puts it 0.2 to 0.7 eV under the highest, and with nitrogen can put it further. Its conduction edge passes over up to as many empty levels that are spread over fewer than ten atoms.", "run_times": ["r²SCAN and HSE06 on the channel's crystal in our DFT code (8 atoms): 64 s on 16 vCPUs (AMD EPYC).", "melt, quench and vibrations of the glass with PET-MAD, 6 runs (111 atoms): 1,107 to 4,014 s each on 4 vCPUs (AMD EPYC, Intel Xeon).", "r²SCAN relaxation of the glass in our DFT code, 6 runs (111 atoms): 157 to 807 s each on 16 vCPUs (AMD EPYC, Intel Xeon).", "levels of the glass in our DFT code, once with HSE06 and twice with dielectric-dependent PBE0, 6 runs (111 atoms): 294 to 798 s each on 16 vCPUs (AMD EPYC, Intel Xeon).", "melt and quench of the insulator on the channel with PET-MAD, 10 runs (265 atoms): 499 to 1,721 s each on 16 vCPUs (AMD EPYC, Intel Xeon).", "r²SCAN relaxation of the stack in our DFT code, 10 runs (265 atoms): 516 to 1,469 s each on 16 vCPUs (AMD EPYC, Intel Xeon)."]}